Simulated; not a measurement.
{"formula": "Ga4GeSb2Se", "space_group": "I-42m", "property": "Seebeck coefficient against doping and temperature", "of": {"carriers": "electrons"}, "method": {"name": "Boltzmann equation at a constant relaxation time, on HSE06's bands with spin–orbit coupling, as our own script fitted them to its levels and r²SCAN's", "program": "The DFT code and BoltzTraP2 26.3.1", "known_error": "In our tests on 16 doped crystals with gaps under 1 eV in r²SCAN, it missed 66 measured coefficients by 20 μV/K in the median, and nine in ten by under 70."}, "notes": ["BoltzTraP2 interpolated the bands from 207 k-points that symmetry leaves distinct, and misses further points near the edges by about 1 meV.", "The undoped values hang on the gap, and the coefficient above all on the assumption that electrons and holes have the same relaxation time. At 300 and 600 K they hold only for a perfect crystal, since a real one's defects can outnumber so few carriers. At 300 K the coefficient can be tens of μV/K off, since the sums count no state over 18 kT from the Fermi level.", "Each mass is that of one parabolic band with as many electrons and the same conductivity or Seebeck coefficient. Those are of the electrons alone, and count the undoped crystal's own among them.", "The values without an axis are for grains of all orientations side by side.", "While one sign of carrier conducts, the coefficient depends on how the relaxation time changes with energy, and not on its length. The second set of values has scattering in proportion to the density of states, which in doped crystals missed measurements by more, nearly always falling short, and sometimes had the wrong sign.", "Doping only moves the Fermi level in the static crystal's bands, which is crude at 10²¹ per cm³. Phonon drag and polarons are left out, and whether the crystal can be so doped or so heated isn't calculated.", "The remaining notes are on the crystal's structure and ground state.", "The ground state's two gaps alone don't show whether spin–orbit coupling has inverted the bands.", "With spin–orbit coupling a gap in r²SCAN+rVV10 is usually too narrow, unless the bands are inverted, so it needn't be nearer the real one than the gap without."], "caution": "Some of these results are doubtful; see the notes after them.", "values": {"net_doping_per_cm3": [1e+18, 1e+19, 1e+20, 1e+21], "seebeck_coefficient_microvolt_per_K": {"300 K": [-290, -139, -45, null], "600 K": [-409, -226, -89, null], "900 K": [-362, -286, -131, null]}, "seebeck_coefficient_with_scattering_by_density_of_states_microvolt_per_K": {"300 K": [-134, -60, -15, null], "600 K": [-278, -125, -35, null], "900 K": [-319, -183, -58, null]}, "seebeck_coefficient_by_axis_microvolt_per_K": {"a": {"300 K": [-290, -140, -46, null], "600 K": [-410, -227, -91, null], "900 K": [-364, -288, -134, null]}, "c": {"300 K": [-290, -138, -42, null], "600 K": [-406, -222, -85, null], "900 K": [-357, -280, -124, null]}}, "conductivity_over_relaxation_time_1e18_per_ohm_m_s": {"300 K": [0.25, 2.1, 15, null], "600 K": [0.2, 1.9, 15, null], "900 K": [0.25, 1.7, 14, null]}, "conductivity_over_relaxation_time_by_axis_1e18_per_ohm_m_s": {"a": {"300 K": [0.25, 2.1, 16, null], "600 K": [0.2, 1.9, 15, null], "900 K": [0.25, 1.7, 14, null]}, "c": {"300 K": [0.25, 2.1, 15, null], "600 K": [0.2, 1.9, 14, null], "900 K": [0.25, 1.7, 13, null]}}, "undoped_seebeck_coefficient_microvolt_per_K": {"300 K": -580, "600 K": -309, "900 K": -213}, "undoped_seebeck_coefficient_with_scattering_by_density_of_states_microvolt_per_K": {"300 K": -865, "600 K": -453, "900 K": -322}, "undoped_seebeck_coefficient_by_axis_microvolt_per_K": {"a": {"300 K": -550, "600 K": -306, "900 K": -214}, "c": {"300 K": -640, "600 K": -315, "900 K": -211}}, "undoped_conductivity_over_relaxation_time_1e18_per_ohm_m_s": {"300 K": 1e-05, "600 K": 0.011, "900 K": 0.16}, "undoped_conductivity_over_relaxation_time_by_axis_1e18_per_ohm_m_s": {"a": {"300 K": 1.1e-05, "600 K": 0.011, "900 K": 0.16}, "c": {"300 K": 1e-05, "600 K": 0.011, "900 K": 0.15}}, "undoped_carriers_of_each_sign_per_cm3": {"300 K": 30000000000000.0, "600 K": 4.2e+16, "900 K": 6.6e+17}, "fermi_level_above_the_conduction_band_bottom_eV": {"300 K": [0.0, 0.08, 0.27, null], "600 K": [-0.09, 0.04, 0.26, null], "900 K": [-0.18, -0.02, 0.23, null]}, "conductivity_mass_in_electron_masses": {"300 K": [0.11, 0.14, 0.18, null], "600 K": [0.14, 0.15, 0.19, null], "900 K": [0.16, 0.17, 0.2, null]}, "seebeck_mass_in_electron_masses": {"300 K": [0.2, 0.25, 0.32, null], "600 K": [0.26, 0.28, 0.34, null], "900 K": [0.3, 0.31, 0.36, null]}, "highest_power_factor_over_relaxation_time_1e10_W_per_m_K2_s": {"300 K": 4.1, "600 K": 13, "900 K": 28}, "doping_at_that_power_factor_per_cm3": {"300 K": 1e+19, "600 K": 4e+20, "900 K": 4e+20}, "seebeck_coefficient_at_that_power_factor_microvolt_per_K": {"300 K": -122, "600 K": -54, "900 K": -77}, "with_a_coefficient_of_at_least_100_microvolt_per_K": {"highest_power_factor_over_relaxation_time_1e10_W_per_m_K2_s": {"600 K": 12, "900 K": 26}, "doping_at_that_power_factor_per_cm3": {"600 K": 5e+19, "900 K": 2e+20}, "seebeck_coefficient_at_that_power_factor_microvolt_per_K": {"600 K": -119, "900 K": -101}}, "gap_of_these_bands_eV": 0.58}, "structure": {"cell": {"a": 5.921, "c": 11.854}, "sites": [["Ga", "8i", 0.2395, 0.2395, 0.1182], ["Ge", "2a", 0, 0, 0], ["Sb", "4d", 0, 0.5, 0.25], ["Se", "2b", 0, 0, 0.5]], "relaxed_in": "r²SCAN+rVV10", "starting_structure": "a calculated one from the Alexandria database"}, "ground_state": {"method": "r²SCAN+rVV10", "program": "dft", "energy_above_hull_meV_per_atom": 27, "magnetic_order": "none"}, "notes_on_the_results": {"notes": ["The bands are r²SCAN's, corrected by a fit to HSE06's own levels at 41 k-points. Near the edges the fit misses a point that is left out of it by about 6 meV, on average.", "The bands have a gap of 0.58 eV, against a gap of 0.21 eV in r²SCAN with spin–orbit coupling. HSE06 was made self-consistent on a thin k-mesh, which can widen a narrow gap by about 0.05 eV.", "Within 0.3 eV of their bottom, the conduction bands have minima at Γ (one valley) and at the zone-boundary point k = (0.5, 0.5, 0) (2 valleys, 0.04 eV higher). Here k is in the reciprocal axes of the conventional cell. Valleys with a barrier of under 15 meV between them count as one.", "The undoped crystal's own electrons and holes change the coefficient by 10 μV/K or more up to 10¹⁸ per cm³ at 900 K, and the second set's often at heavier doping and lower temperature too. Those values hang on the gap, and on giving electrons and holes the same relaxation time.", "A null Seebeck coefficient at one doping is where the Fermi level would lie over 0.5 eV beyond the gap, which wasn't calculated.", "The highest power factor is sought among the dopings of 10¹⁷ to 10²¹ per cm³ that give the coefficient the carriers' own sign, and leave the Fermi level within 0.5 eV of the gap. At 600 and 900 K it is still rising at one of those limits. At 600 and 900 K its coefficient is under 100 μV/K in size, so the carriers' own conduction of heat would leave a poor thermoelectric.", "The remaining notes are on the crystal's structure and ground state.", "In r²SCAN+rVV10, a gap as narrow as this crystal's is often half the real one, or less."]}, "run_times": {"this_property": ["r²SCAN single point, 2 runs (8 atoms): 13 s (75 k-points) and 19 s (200 k-points) on 4 vCPUs (AMD EPYC).", "r²SCAN single point with band energies, 3 runs (8 atoms, 147 k-points): from 18 s (bands at 3 k-points) to 37 s (bands at 70 k-points) on 4 vCPUs (AMD EPYC), summing to 76 s.", "r²SCAN+SOC single point with band energies, 7 runs (8 atoms, 5×5×5 k-mesh): from 12 s (bands at 5 k-points) to 42 s (bands at 90 k-points) on 16 vCPUs (AMD EPYC), summing to 2.6 min.", "Gaussian-process model of a hybrid's correction to the bands, 3 runs: 1 s each on 4 vCPUs (AMD EPYC), summing to 3 s.", "HSE06+SOC single point with band energies, 2 runs (8 atoms, 16 k-points, light settings): 2.6 min (bands at 16 k-points) and 3.5 min (bands at 20 k-points) on 16 vCPUs (AMD EPYC).", "BoltzTraP2, band interpolation and Boltzmann transport (8 atoms, 14 bands, 207 irreducible k-points): 8 s on 4 vCPUs (AMD EPYC).", "BoltzTraP2, band interpolation and search for valleys (8 atoms, 14 bands, 207 irreducible k-points): 7 s on 4 vCPUs (AMD EPYC).", "Together these used 2.5 vCPU-hours."]}}